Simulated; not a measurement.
{"formula": "CuMnO2", "space_group": "C2/m", "property": "the bulk modulus, at the volume where the RPA's energy is least", "method": {"name": "the RPA on the bulk modulus, starting from the crystal as relaxed in r²SCAN+U (U = 1.7 eV on Mn)", "program": "VASP 6.6.1; our DFT code", "by_quantity": ["bulk modulus: RPA; Reuss's bound; only a stand-in for this quantity"], "in_general": "Exact exchange plus correlation in the random-phase approximation (RPA), on r²SCAN's orbitals, at five volumes, without vibrations. The ground state's own method gives the curve's shape. Against measurements listed by Goldzak et al. (2022) and Levämäki et al. (2014), it missed on average by 2% for seven simple insulators, 4% for ten nonmagnetic transition metals and 7% for five soft metals. r²SCAN missed by 3, 8 and 6%. VASP gives the exchange and correlation energies, or our DFT code for a soft metal, and in a check the other repeats them. Our own scripts choose the cells, combine and extrapolate the runs, and fit the curve.", "caveats": ["The error is judged from the energies' scatter and their changes with the settings, and from the error of the volume, on which a modulus depends steeply. It leaves out the RPA's own error."]}, "notes": ["VASP calculated the energy by the RPA, with exact exchange, on r²SCAN's orbitals, at 9.48, 10.48, 11.58, 12.80 and 14.14 Å³ per atom. The cell's shape changes as it does under a slight pressure in r²SCAN+U. At each volume, r²SCAN+U relaxed the atoms.", "The error is judged from the energies' scatter and their changes with the settings, and from the error of the volume, on which a modulus depends steeply. It leaves out the RPA's own error. The calculations went as far as 54 k-points."], "values": {"bulk_modulus_by_the_RPA_in_GPa": "115 (Reuss's bound; only a stand-in for this quantity)"}, "structure": {"cell": {"a": 5.618, "b": 2.895, "c": 5.869, "beta": 103.96}, "sites": [["Cu", "2a", 0, 0, 0], ["Mn", "2d", 0, 0.5, 0.5], ["O", "4i", 0.0938, 0, 0.3197]], "relaxed_in": "r²SCAN+U (U = 1.7 eV on Mn)", "starting_structure": "a calculated one from the Materials Project"}, "notes_on_the_results": {"notes": ["Bulk modulus by the RPA: 115 ± 18 GPa, at zero pressure and without vibrations. That is at 11.62 Å³ per atom, where its energy is least.", "From the same cells r²SCAN+U gives 111 GPa, at its own 11.58 Å³ per atom. The two methods' own moduli differ by no more than the error, so this doesn't settle which is the larger.", "Both methods' values here are for a cell whose shape is free, which is Reuss's bound. This crystal yields unevenly, so in r²SCAN+U Hill's mean, which a ground state's stiffness gives, is about 16% higher. That difference comes from the definition, and not from the method.", "At those volumes the RPA's energy lies 217, 52, 0, 32 and 119 meV per atom above the lowest of them, and r²SCAN+U's figures are 200, 45, 0, 35 and 116.", "It was run with spin, in the magnetic order that it was relaxed in. r²SCAN's orbitals give it up to 3.5 μB on an atom at the smallest volume, and 3.7 at the largest.", "r²SCAN+U's curve is scaled and tilted to fit the RPA's energies, which scatter about it by 1.4 meV per atom. The symmetry is kept, so nothing here tests whether the crystal is stable."], "on_the_method": {"uncertainty_of_the_calculation": {"bulk modulus": "17 GPa"}}}, "run_times": {"this_calculation": ["Our DFT code, r²SCAN+U relaxation in a fixed cell, 11 runs (8 atoms, 420 k-points, spin-polarised): from 31 s (1 step) to 2.9 min (5 steps) on 16 vCPUs, summing to 17 min."]}}